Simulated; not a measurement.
{"material": "amorphous SiO₂/largely crystalline HfO₂ with an oxide layer of 50% Bi and 50% Ge", "family": "dipole layers between amorphous silica and largely crystalline hafnia", "design": {"dopant": "Ge", "codopant": "Bi", "share": 50}, "added_cations_1e14_per_cm2": {"Bi": 3.63, "Ge": 3.63}, "method": "Learned potentials made this structure. NEP89 quenched the two films, and PET-MAD relaxed them, and then, with every mass set to 25 u, melted the middle of the stack at 5000 K, held it at 3200 K for 4.5 ps, cooled it to 1400 K in 9 ps and then to 100 K, and relaxed it. r²SCAN at 500 eV (PAW, Γ point, dipole correction) then relaxed it for up to 12 steps, towards 0.12 eV/Å. Atoms tagged 0 stayed where the potentials put them, and those tagged 2 moved as one body. The undoped stacks' and crystalline oxides' values were calculated beforehand in the DFT code, with the same PAW files. A threshold shift is the vacuum step of a blank, which is the same stack with a layer of HfO₂, less this stack's.", "check_against_measurements": "This method missed its check: for six elements, differences between mean shifts were 0.32 V off, where 0.25 was allowed and predicting no change gives 0.44. That supports a large change's direction, and not its size. The other quantities are unchecked. No measured shift was compared for Bi. No measured shift was compared for Ge.", "limits": "There is no silicon channel, gate metal or fixed charge, and the layer was put at the interface by hand. The potentials have no explicit long-range electrostatics. PET-MAD's energies favour large dipoles more than r²SCAN's do, so it probably exaggerates differences between layers. The slab's free faces can set its gap. The melt's height is fixed by an assumed volume for each oxide, which the added thickness mostly repeats.", "note": "This is one small glass. Its step scatters from glass to glass by 0.6 to 1.2 V, depending on the layer, so only the mean of many is a prediction. A state's shares are as the DFT code divides it among the atoms, and another division would give other shares.", "zero_of_the_shifts": "The blank only adds HfO₂ to HfO₂, which should shift nothing, yet its vacuum step lies 0.26 ± 0.05 V from that of the stack with no layer, for an unknown cause. So the zero of these shifts is unsure by about that much, and those from the blank were mostly more negative than the measured ones.", "threshold_shift_of_all_cells_V": {"mean": -0.493, "standard_error": 0.067, "cells": 128, "mean_from_the_stack_with_no_layer": -0.228}, "r2SCAN": {"vacuum_step_hafnia_less_silica_eV": -0.512, "slab_gap_eV": 3.212, "highest_filled_state_shares": {"Si": 0.0, "O": 0.95, "Hf": 0.05, "Ge": 0.0, "Bi": 0.0}, "lowest_empty_state_shares": {"Si": 0.0, "O": 0.44, "Hf": 0.11, "Ge": 0.04, "Bi": 0.4}, "threshold_shift_V": -0.339, "largest_force_left_eV_per_angstrom": 0.078, "dopants": {"Bi": {"effective_coordination_number": 3.24, "oxygen_bond_angstrom": 2.166, "share_of_its_oxygens_on_Si": 0.17, "share_of_its_oxygens_on_Hf": 0.67}, "Ge": {"effective_coordination_number": 3.97, "oxygen_bond_angstrom": 1.76, "share_of_its_oxygens_on_Si": 0.4, "share_of_its_oxygens_on_Hf": 0.47}}, "Si_O_Si_bridges": 42, "oxygens_on_one_Si": 12, "O_O_bonds": 0}, "structure_from_the_learned_potentials": {"cell_angstrom": [10.5, 10.5, 30.0], "elements": "Si O Si O O O O O O Si O O O O Si Si O Si O Si O O O O Si O Si Si O O Si O O Si Si Si O O O Si O Si O O O Si Si Si Si O O O O O O O O O O O Si Si O O Si O O Si O O O O O O O Hf Hf O O Hf O O O Hf O O Hf O Hf O O Hf O Hf O O Hf Hf O O Hf O O Hf O O O O Hf Hf Hf O O O O O Hf O Hf O O O O O O O O Hf Hf O O O Hf Hf Hf O O O O O O Hf Hf O O O O O O O O Ge O O Bi Ge Bi Ge O O O Bi O Bi Ge O", "tags": "0001010000110101000111100111100111110110010100100001100100011101111000111121211111212121212121111122121121212222111221222221121112212212122212221111111111111111111111", "positions_angstrom": [[9.522, 5.212, 6.708], [1.116, 10.161, 7.918], [8.882, 2.516, 6.701], [4.362, 10.258, 11.975], [2.77, 6.05, 5.875], [8.447, 5.538, 14.333], [8.828, 3.955, 5.924], [6.67, 3.954, 9.274], [2.35, 8.626, 5.993], [1.227, 9.735, 6.329], [1.351, 8.775, 11.576], [0.342, 4.574, 14.039], [7.623, 1.512, 6.434], [4.602, 8.315, 10.324], [9.323, 7.994, 6.648], [3.185, 4.529, 9.455], [2.025, 3.406, 5.613], [4.542, 7.228, 9.158], [2.175, 1.933, 7.664], [3.955, 1.093, 11.173], [9.184, 8.181, 12.18], [0.575, 1.869, 9.607], [3.252, 2.05, 12.287], [5.944, 7.46, 8.34], [6.15, 8.318, 6.96], [6.47, 8.657, 12.158], [0.204, 3.089, 13.448], [8.954, 9.083, 9.113], [2.933, 0.72, 9.916], [8.635, 5.38, 8.075], [1.447, 2.0, 6.206], [2.229, 10.036, 13.989], [5.49, 1.755, 10.979], [1.151, 7.436, 15.492], [9.777, 5.108, 15.167], [0.404, 3.323, 10.352], [1.71, 0.561, 5.486], [4.157, 3.273, 9.716], [3.893, 7.918, 12.846], [3.375, 7.465, 6.444], [9.518, 6.581, 5.865], [7.267, 5.328, 13.23], [7.717, 8.217, 6.54], [4.088, 5.825, 9.872], [3.365, 7.484, 8.069], [2.111, 4.739, 6.589], [10.31, 9.289, 11.743], [8.258, 4.146, 9.051], [6.875, 0.624, 7.6], [3.033, 4.495, 7.885], [9.944, 7.774, 8.154], [7.221, 3.837, 12.586], [0.536, 2.99, 11.914], [5.924, 9.937, 7.052], [8.842, 2.826, 8.299], [7.901, 8.162, 9.957], [4.935, 7.755, 5.988], [0.576, 4.932, 7.088], [10.242, 9.147, 5.959], [9.932, 9.76, 10.214], [7.745, 7.824, 11.548], [5.655, 2.693, 9.639], [5.98, 1.523, 8.592], [10.188, 10.372, 12.929], [4.879, 8.744, 11.843], [9.438, 4.096, 10.232], [7.428, 6.283, 11.922], [1.67, 0.915, 8.816], [10.326, 1.927, 6.329], [8.086, 10.448, 8.445], [1.701, 4.311, 10.076], [9.505, 3.895, 16.205], [2.923, 6.222, 18.697], [6.016, 8.595, 16.246], [1.432, 4.627, 24.51], [1.423, 9.726, 17.997], [8.437, 6.072, 22.98], [5.866, 5.64, 14.026], [8.514, 0.917, 20.852], [6.909, 1.913, 19.893], [6.368, 3.122, 15.265], [0.473, 2.902, 18.485], [6.68, 2.236, 22.504], [10.224, 2.047, 20.283], [1.425, 2.183, 24.447], [3.775, 1.37, 15.388], [3.18, 3.479, 24.086], [9.96, 5.441, 18.875], [6.682, 3.486, 24.09], [8.177, 1.891, 18.29], [4.935, 9.877, 24.506], [2.946, 2.341, 20.45], [10.178, 7.479, 22.489], [3.236, 7.41, 20.355], [6.135, 0.303, 18.6], [1.448, 1.062, 20.9], [4.382, 7.668, 16.814], [0.44, 0.147, 14.764], [6.685, 10.206, 22.693], [8.438, 9.884, 24.504], [4.373, 10.142, 19.322], [3.185, 4.95, 22.694], [4.878, 5.263, 16.678], [6.524, 7.383, 20.265], [10.181, 10.205, 22.683], [0.321, 8.207, 18.548], [3.18, 2.229, 22.498], [8.489, 3.472, 20.318], [4.935, 0.82, 22.984], [10.185, 8.733, 24.072], [1.432, 0.817, 22.972], [10.173, 2.233, 22.493], [4.769, 1.142, 20.727], [3.187, 3.821, 19.055], [8.316, 6.386, 20.889], [8.433, 2.191, 24.456], [4.935, 6.068, 22.983], [1.276, 3.581, 20.77], [3.186, 8.731, 24.076], [6.695, 7.484, 22.498], [3.188, 7.477, 22.494], [3.187, 10.202, 22.686], [4.929, 4.629, 24.514], [1.567, 6.315, 20.851], [5.146, 7.318, 18.618], [1.434, 7.436, 24.442], [2.504, 9.172, 19.778], [1.334, 4.984, 19.348], [9.663, 2.12, 17.086], [8.444, 7.44, 24.455], [6.684, 4.957, 22.701], [4.994, 8.761, 20.648], [8.432, 0.824, 22.978], [1.434, 6.063, 22.976], [4.89, 5.082, 18.787], [4.928, 2.186, 24.46], [6.964, 5.681, 18.933], [4.94, 7.437, 24.453], [8.434, 4.634, 24.511], [10.183, 4.95, 22.69], [4.883, 6.034, 20.776], [6.69, 8.734, 24.082], [10.18, 3.48, 24.082], [1.436, 9.877, 24.497], [2.975, 1.12, 18.696], [7.788, 8.615, 19.253], [9.336, 2.378, 13.874], [3.669, 3.89, 14.415], [5.727, 3.369, 19.331], [0.738, 8.963, 16.023], [10.479, 6.379, 15.902], [8.47, 5.096, 19.663], [1.177, 7.463, 13.869], [1.102, 0.985, 16.656], [9.776, 8.9, 20.203], [5.207, 4.438, 15.128], [7.482, 9.686, 17.299], [2.273, 8.572, 13.066], [1.346, 2.152, 14.249], [3.523, 9.337, 17.488], [2.645, 7.118, 15.972], [2.674, 2.39, 17.003], [9.198, 0.577, 15.832], [7.278, 2.083, 13.651], [3.176, 2.222, 14.006], [10.402, 0.281, 18.992]]}, "structure_after_r2SCAN": {"cell_angstrom": [10.5, 10.5, 30.0], "elements": "Si O Si O O O O O O Si O O O O Si Si O Si O Si O O O O Si O Si Si O O Si O O Si Si Si O O O Si O Si O O O Si Si Si Si O O O O O O O O O O O Si Si O O Si O O Si O O O O O O O Hf Hf O O Hf O O O Hf O O Hf O Hf O O Hf O Hf O O Hf Hf O O Hf O O Hf O O O O Hf Hf Hf O O O O O Hf O Hf O O O O O O O O Hf Hf O O O Hf Hf Hf O O O O O O Hf Hf O O O O O O O O Ge O O Bi Ge Bi Ge O O O Bi O Bi Ge O", "tags": "0001010000110101000111100111100111110110010100100001100100011101111000111121211111212121212121111122121121212222111221222221121112212212122212221111111111111111111111", "positions_angstrom": [[9.522, 5.212, 6.708], [1.116, 10.161, 7.918], [8.882, 2.516, 6.701], [4.344, 10.239, 11.989], [2.77, 6.05, 5.875], [8.335, 5.483, 14.303], [8.828, 3.955, 5.924], [6.67, 3.954, 9.274], [2.35, 8.626, 5.993], [1.227, 9.735, 6.329], [1.3, 8.739, 11.573], [0.243, 4.511, 14.045], [7.623, 1.512, 6.434], [4.58, 8.318, 10.317], [9.323, 7.994, 6.648], [3.182, 4.53, 9.456], [2.025, 3.406, 5.613], [4.542, 7.228, 9.158], [2.175, 1.933, 7.664], [3.935, 1.07, 11.186], [9.134, 8.136, 12.164], [0.574, 1.87, 9.598], [3.216, 2.0, 12.306], [5.944, 7.46, 8.34], [6.15, 8.318, 6.96], [6.426, 8.616, 12.16], [0.128, 3.038, 13.427], [8.928, 9.069, 9.116], [2.931, 0.71, 9.912], [8.635, 5.38, 8.075], [1.447, 2.0, 6.206], [2.132, 9.965, 14.008], [5.466, 1.744, 10.981], [1.016, 7.351, 15.46], [9.648, 5.031, 15.145], [0.404, 3.321, 10.356], [1.71, 0.561, 5.486], [4.153, 3.272, 9.709], [3.83, 7.89, 12.832], [3.375, 7.465, 6.444], [9.518, 6.581, 5.865], [7.16, 5.266, 13.197], [7.717, 8.217, 6.54], [4.093, 5.824, 9.866], [3.365, 7.484, 8.069], [2.111, 4.739, 6.589], [10.26, 9.25, 11.736], [8.258, 4.146, 9.051], [6.875, 0.624, 7.6], [3.033, 4.495, 7.885], [9.944, 7.774, 8.154], [7.112, 3.777, 12.555], [0.545, 2.97, 11.909], [5.924, 9.937, 7.052], [8.842, 2.826, 8.299], [7.866, 8.15, 9.951], [4.935, 7.755, 5.988], [0.576, 4.932, 7.088], [10.242, 9.147, 5.959], [9.898, 9.743, 10.214], [7.696, 7.78, 11.54], [5.647, 2.691, 9.644], [5.98, 1.523, 8.592], [10.113, 10.339, 12.907], [4.834, 8.717, 11.851], [9.438, 4.092, 10.229], [7.351, 6.242, 11.901], [1.67, 0.915, 8.816], [10.326, 1.927, 6.329], [8.086, 10.448, 8.445], [1.7, 4.31, 10.076], [9.353, 3.814, 16.171], [2.737, 6.072, 18.704], [5.853, 8.526, 16.264], [1.218, 4.454, 24.5], [1.253, 9.592, 17.988], [8.223, 5.899, 22.97], [5.759, 5.574, 13.996], [8.307, 0.759, 20.835], [6.705, 1.773, 19.899], [6.271, 3.069, 15.252], [0.272, 2.757, 18.48], [6.466, 2.063, 22.494], [10.015, 1.884, 20.276], [1.211, 2.01, 24.438], [3.649, 1.32, 15.426], [2.966, 3.306, 24.077], [9.755, 5.287, 18.867], [6.468, 3.313, 24.081], [7.989, 1.749, 18.271], [4.721, 9.704, 24.497], [2.726, 2.196, 20.456], [9.965, 7.306, 22.479], [3.031, 7.261, 20.355], [5.945, 0.158, 18.603], [1.245, 0.908, 20.883], [4.234, 7.567, 16.814], [0.321, 0.081, 14.762], [6.471, 10.033, 22.684], [8.224, 9.711, 24.495], [4.18, 10.009, 19.342], [2.971, 4.777, 22.685], [4.724, 5.165, 16.659], [6.329, 7.227, 20.255], [9.967, 10.032, 22.673], [0.171, 8.049, 18.508], [2.966, 2.056, 22.489], [8.285, 3.314, 20.312], [4.721, 0.647, 22.975], [9.971, 8.56, 24.063], [1.218, 0.644, 22.962], [9.96, 2.06, 22.483], [4.566, 0.995, 20.726], [2.991, 3.668, 19.048], [8.105, 6.212, 20.877], [8.219, 2.018, 24.446], [4.721, 5.895, 22.974], [1.07, 3.432, 20.76], [2.972, 8.558, 24.067], [6.481, 7.311, 22.488], [2.974, 7.304, 22.484], [2.973, 10.029, 22.676], [4.715, 4.456, 24.505], [1.354, 6.167, 20.838], [4.977, 7.164, 18.598], [1.22, 7.263, 24.432], [2.317, 9.034, 19.776], [1.136, 4.844, 19.345], [9.46, 2.037, 17.062], [8.23, 7.267, 24.445], [6.47, 4.783, 22.691], [4.795, 8.599, 20.624], [8.219, 0.651, 22.968], [1.22, 5.89, 22.966], [4.699, 4.942, 18.775], [4.714, 2.013, 24.451], [6.766, 5.522, 18.909], [4.726, 7.264, 24.443], [8.22, 4.461, 24.502], [9.97, 4.777, 22.681], [4.68, 5.884, 20.756], [6.476, 8.561, 24.073], [9.966, 3.307, 24.073], [1.222, 9.704, 24.488], [2.78, 0.998, 18.681], [7.602, 8.462, 19.23], [9.239, 2.342, 13.767], [3.572, 3.832, 14.384], [5.532, 3.225, 19.33], [0.58, 8.873, 15.986], [10.347, 6.299, 15.878], [8.263, 4.935, 19.644], [1.092, 7.387, 13.836], [0.916, 0.885, 16.661], [9.599, 8.725, 20.166], [5.102, 4.375, 15.11], [7.316, 9.592, 17.32], [2.199, 8.513, 13.073], [1.249, 2.088, 14.245], [3.348, 9.216, 17.501], [2.497, 7.027, 15.963], [2.473, 2.304, 17.03], [9.038, 0.559, 15.732], [7.181, 2.018, 13.638], [3.079, 2.161, 14.028], [10.204, 0.109, 18.983]]}, "run_times": ["melt and quench of 2 cells with the learned potential PET-MAD, 64 runs (166 atoms): 2,166 to 7,622 s each on 4 vCPUs (AMD EPYC, Intel Xeon).", "r²SCAN relaxation, 128 runs (166 atoms): 136 to 1,329 s each on 16 vCPUs (AMD EPYC, Intel Xeon).", "HSE06 single point, 4 runs (166 atoms): 404 to 640 s each on 16 vCPUs (AMD EPYC, Intel Xeon)."]}